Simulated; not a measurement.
{"formula": "CsTlVCl6", "space_group": "C2", "property": "effective masses", "method": {"name": "r²SCAN+U+rVV10 without spin–orbit coupling or phonons, as the bare bands' conductivity masses, averaged over each edge's carriers at 300 K", "program": "The DFT code and BoltzTraP2 26.3.1"}, "notes": ["A carrier's mass is the harmonic mean over directions.", "The distance to the next band is the least at one k-point, among the states within 0.1 eV of the edge.", "A density-of-states mass is that of one band with both spins which would hold as many carriers.", "Spin–orbit coupling on its heavy atoms can change the masses markedly.", "The moments are held in their order, which a real crystal may have lost at 300 K. Another order, even of nearly the same energy, can halve or double a heavy mass.", "These masses can depend strongly on the U, and with the same U two codes differed by a quarter in one of our tests. Real carriers in such a crystal may hop as small polarons, which are left out.", "Coordinates of k are in the reciprocal axes of the conventional cell.", "The remaining notes are on the crystal's structure and ground state.", "In our tests on five chlorides and bromides, the gap in r²SCAN with a U was up to 1.5 eV too narrow.", "r²SCAN+U+rVV10 can choose the wrong magnetic order, or give one to a crystal that really has none.", "A U can give moments to a compound with one d electron that really has none, as it does the metal SrVO₃, and VO₂, whose ions really pair.", "With a U, an order of the d orbitals can distort a crystal far more than it really does."], "caution": "Some of these results are doubtful; see the notes after them.", "values": {"electron_mass_mₑ": 8.1, "electron_masses_by_direction_mₑ": {"along a": 4.0, "along b": 11, "normal to the ab plane": 31}, "electron_density_of_states_mass_mₑ": 9.5, "effective_density_of_conduction_states_at_300_K_per_cm3": 7.4e+20, "conduction_bottom_at": "near k = (0.44, 0, −0.07)", "distance_to_the_next_conduction_band_of_its_spin_eV": 0.03, "distance_to_the_conduction_bottom_of_the_other_spin_eV": 0.9, "hole_mass_mₑ": 1.6, "hole_masses_by_direction_mₑ": {"along a": 0.58, "along b": 11, "normal to the ab plane": 12}, "hole_density_of_states_mass_mₑ": 3.1, "effective_density_of_valence_states_at_300_K_per_cm3": 1.4e+20, "valence_top_at": "zone-boundary point k = (0.5, 0.5, 0)", "distance_to_the_next_valence_band_of_its_spin_eV": 0.15, "distance_to_the_valence_top_of_the_other_spin_eV": 0.14}, "structure": {"cell": {"a": 8.026, "b": 10.474, "c": 6.823, "beta": 95.42}, "sites": [["Cs", "2a", 0, 0, 0], ["Tl", "2b", 0, 0.7393, 0.5], ["V", "2b", 0, 0.3367, 0.5], ["Cl", "4c", 0.1565, 0.4943, 0.6692], ["Cl", "4c", 0.1655, 0.1869, 0.6712], ["Cl", "4c", 0.1799, 0.3338, 0.2471]], "relaxed_in": "r²SCAN+U+rVV10 (U = 1 eV on V)", "starting_structure": "a calculated one from the Alexandria database"}, "ground_state": {"method": "r²SCAN+U+rVV10", "program": "dft", "energy_above_hull_meV_per_atom": 114, "magnetic_order": "ferromagnetic", "kind_of_order_is_decided_in_this_method": false}, "notes_on_the_results": {"notes": ["The conduction band comes within 0.02 eV of its bottom at the zone-boundary point k = (0.5, 0.5, 0) too.", "HSE06 puts the conduction bottom at zone-boundary point k = (0.5, 0.5, 0), so the electrons' masses may differ from these.", "HSE06 puts the valence top near k = (0.5, 0, 0), so the holes' masses may differ from these.", "The gap of these bands, 0.88 eV, is well under HSE06's, 1.71, but HSE06 can overstate the gaps of such compounds, so either may be the nearer.", "The remaining notes are on the crystal's structure and ground state.", "The crystal's relaxation moved far from the starting structure.", "The crystal's relaxation began in space group P312 with 9 atoms in the primitive cell, and didn't keep that symmetry.", "The magnetic order is undecided, since the lowest states are too close to rank with confidence."], "on_the_method": {"known_error": "We have no test on magnets or on bands as narrow as its electrons', whose masses depend strongly on the functional and the U, and whose real carriers often hop as small polarons."}}, "run_times": {"this_property": ["r²SCAN+U+rVV10 single point with band energies, 6 runs (9 atoms, 144 k-points, spin-polarised): from 12 s (bands at 1 k-point) to 67 s (bands at 320 k-points) on 16 vCPUs, summing to 3.6 min.", "BoltzTraP2, band interpolation and Boltzmann transport (9 atoms, 5 bands, 574 irreducible k-points): 5 s on 4 vCPUs (Intel Xeon).", "Together these used 58 vCPU-minutes."]}}